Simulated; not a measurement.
{"formula": "C14H10HgN6S2", "space_group": "C2/c", "property": "Bader charges", "method": {"name": "r²SCAN+rVV10, with Bader's analysis of the density", "program": "our DFT code", "known_error": "In our tests on over 100 crystals, our DFT code's and VASP's mean charges of an element differed by 0.01 e in the median, and by about 0.3 e at most, in perchlorates, where our DFT code's match a calculation with all the electrons."}, "notes": ["Sites are numbered by element in the order of the structure's list, and are given only where an element's atoms differ by 0.05 e or more.", "A Bader charge is not an oxidation state: in a salt it's usually smaller, and in an alloy it also counts how the atoms share the space.", "Our own script averages the atoms' charges, and gives any maximum of the density on a bond between two like atoms of a non-metal or metalloid to those atoms.", "The values leave out spin–orbit coupling.", "The remaining notes are on the crystal's structure and ground state.", "The gap in r²SCAN+rVV10 is typically 20 to 30% too narrow, by our tests."], "structure": {"cell": {"a": 14.257, "b": 6.982, "c": 16.333, "beta": 96.61}, "sites": [["Hg", "4e", 0, 0.008, 0.25], ["C", "8f", 0.0366, 0.4325, 0.6113], ["C", "8f", 0.041, 0.396, 0.1536], ["C", "8f", 0.0501, 0.3731, 0.9294], ["C", "8f", 0.0593, 0.1966, 0.9772], ["C", "8f", 0.1171, 0.3367, 0.3831], ["C", "8f", 0.1282, 0.4928, 0.9266], ["C", "8f", 0.2072, 0.0891, 0.8228], ["N", "8f", 0.0101, 0.0778, 0.5257], ["N", "8f", 0.0341, 0.2822, 0.3433], ["N", "8f", 0.2421, 0.1045, 0.8908], ["H", "8f", 0.0998, 0.3489, 0.6083], ["H", "8f", 0.1072, 0.3456, 0.1856], ["H", "8f", 0.1256, 0.1699, 0.0159], ["H", "8f", 0.176, 0.2399, 0.3804], ["H", "8f", 0.1961, 0.4537, 0.9588], ["S", "8f", 0.1619, 0.0666, 0.7249]], "relaxed_in": "r²SCAN+rVV10", "starting_structure": "a measured one from the Crystallography Open Database"}, "values": {"mean_charges_e": {"Hg": 0.74, "C": 0.33, "N": -1.14, "H": 0.11, "S": 0.23}, "charges_of_unlike_sites_e": {"C1": -0.01, "C2": 0.53, "C3": -0.01, "C4": 0.69, "C5": 0.54, "C6": -0.01, "C7": 0.58, "N1": -0.82, "N2": -1.31, "N3": -1.3}, "mean_basin_volumes_Å3": {"Hg": 24.6, "C": 10.3, "N": 16.7, "H": 6.2, "S": 29.7}}, "ground_state": {"method": "r²SCAN+rVV10", "program": "our DFT code", "energy_above_hull_meV_per_atom": 309, "magnetic_order": "none"}, "notes_on_the_results": {"notes": ["The basins leave out 3% of the cell, where the density is under 0.001 electrons per bohr³."]}, "run_times": {"this_property": ["Our DFT code, r²SCAN+rVV10 single point with Bader charges (66 atoms, 64 k-points): 47 s on 16 vCPUs (AMD EPYC)."]}}